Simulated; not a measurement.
{"formula": "Ca19Ag8N7", "space_group": "Fm-3m", "property": "optical response and colour of a metal", "method": {"name": "r²SCAN", "program": "dft", "known_error": "In our tests on 21 metals, its reflectance near 633 nm missed the measured one by 4 percentage points in the median, but by 19 to 28 in copper, TiN and AuAl₂, and in an earlier test by 38 in VN."}, "notes": ["The spectrum is that of independent particles, without local fields or spin–orbit coupling. The free electrons' damping isn't calculated, but taken as 0.1 eV. The transitions between bands are smeared by 0.1 eV, and their lifetimes, which would smooth peaks and dips, are left out.", "A reflectance is a flat surface's at normal incidence, and the colour is that of its mirror reflection in daylight. They and ε are means over polarisations. The film is free-standing and has that mean ε, and the sunlight is AM1.5G. The sphere is far smaller than the wavelength, and a value for a range is a mean over photon energy. The dip is the lowest clear local minimum from 390 to 750 nm, and its place is only rough.", "r²SCAN puts the filled d bands of Ag too high, so any transitions from them begin too low, in a true metal by some tenths of an eV.", "The lowest plasmon is taken as the first energy at which ε₁ rises through zero with an ε₂ under 2, or under 5 if that zero is sharp. The strongest peak of energy loss can lie far higher. Over 8 eV ε₁ often grazes zero, so the plasmon can be many eV wide, and another zero could have counted. Its energy hasn't been tested against measurement."], "caution": "The crystal's structure or ground state is in some doubt; see the notes after the results.", "values": {"unscreened_plasma_energy_of_free_electrons_eV": 2.06, "lowest_plasmon_eV": 10.49, "interband_onset_eV": null, "reflectance_percent": {"450 nm": 32, "550 nm": 44, "633 nm": 54, "650 nm": 52}, "permittivity_at_633_nm": {"ε1": -3.0, "ε2": 16}, "dip_in_reflectance": {"wavelength_nm": 460, "reflectance_percent": 32}, "interband_ε2": {"0.5 eV": 27, "0.75 eV": 9.8, "1 eV": 6.2, "1.25 eV": 6.2, "1.5 eV": 5.5, "2 eV": 13, "3 eV": 6.6, "5 eV": 3.8}, "plasmonic_quality_−ε1/ε2_at_633_nm": 0.19, "colour_CIELAB": {"L*": 73, "a*": 4, "b*": 14, "C*": 14}, "sunlight_absorbed_by_an_opaque_piece_percent": 57, "daylight_through_a_10_nm_film_percent": 44, "absorption_of_a_small_sphere_in_water_um2_per_um3": {"400 to 700 nm": 28, "700 to 1350 nm": 10}, "mean_interband_ε2_from_800_to_2500_nm": 9.1}, "structure": {"cell": {"a": 14.475}, "sites": [["Ca", "4a", 0, 0, 0], ["Ca", "24e", 0.3349, 0, 0], ["Ca", "48h", 0, 0.1648, 0.1648], ["Ag", "32f", 0.3223, 0.3223, 0.3223], ["N", "4b", 0.5, 0.5, 0.5], ["N", "24e", 0.174, 0, 0]], "relaxed_in": "r²SCAN", "starting_structure": "a measured one from the Crystallography Open Database"}, "ground_state": {"method": "r²SCAN", "program": "dft", "energy_above_hull_meV_per_atom": 54, "magnetic_order": "none"}, "notes_on_the_results": {"notes": ["The mean ε₁ first rises through zero at 1.00 eV, but with an ε₂ of 6.7 that is too damped to count as a plasmon. The lowest zero that is sharp, or has little loss, is the plasmon at 10.49 eV.", "Up to 8 eV, the mean ε₂ of the transitions between bands has local peaks of 19 at 1.8 eV and 5.7 at 4.2 eV. It is already over 1 at 0.3 eV, the lowest energy that is looked at, so no onset is given. A clear window, in which it stays under 1 just above the plasmon, is looked for only where the plasmon lies under 5 eV.", "Between 0.5 and 5 eV, a small sphere of it in water absorbs with its most prominent peak at 3.48 eV, where its cross-section for each volume is 58 μm² per μm³ and ε is −0.56 + 4.4i. The sphere's plasmon needs ε₁ near −3.5 and a small ε₂.", "The remaining notes are on the crystal's structure and ground state.", "Its volume ends 5% smaller than in the measured structure from which it began, which is beyond the usual error."]}, "run_times": {"this_property": ["r²SCAN single point with independent-particle optics (34 atoms, 5×5×5 k-mesh, 307 empty bands): 36 min on 16 vCPUs (AMD EPYC)."]}}